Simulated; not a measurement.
{"formula": "Ag3TaTe4", "space_group": "P-43m", "property": "dielectric response", "method": {"name": "r²SCAN perturbation theory for the field, and r²SCAN+rVV10 finite displacements for the vibrations, at 0 K", "program": "dft", "known_error": "In our tests against measurements, in r²SCAN, electronic permittivities over 5, in transition metals' compounds, were typically 16% too high (12 crystals), and static ones under 20 in those compounds were 13% off (10, mostly measured at room temperature)."}, "notes": ["In our tests on crystals that have gaps under 1.5 eV and no Pb or Bi, the electronic permittivity was up to 40% off.", "The indices and the reflectance, at normal incidence, hold well below the gap and above the vibrations, and the polarisability is by Clausius and Mossotti's relation.", "Tensors have x along a and y in the plane of a and b, and a Born tensor is that of the atom at its site's listed position, with a row for each direction of the field.", "The listed frequencies are harmonic, at Γ and transverse, with each degenerate set given once. Stability away from Γ wasn't calculated.", "The static permittivity is for a cell that keeps its shape, so it leaves out any part from a piezoelectric strain.", "The values leave out spin–orbit coupling.", "The remaining notes are on the crystal's structure and ground state.", "r²SCAN+rVV10 puts Cu's and Ag's filled d levels too high, so such a compound's gap is typically 0.6 to 1.1 eV too narrow, and can close.", "With spin–orbit coupling a gap in r²SCAN+rVV10 is usually too narrow, so it needn't be nearer the real one than the gap without."], "values": {"static_permittivity": 7.23, "electronic_permittivity": 6.73, "ionic_permittivity": 0.5, "refractive_index": 2.59, "principal_refractive_indices": [2.595, 2.595, 2.595], "birefringence": 0.0, "reflectance_below_the_gap": 0.197, "electronic_polarisability_Å3_per_formula_unit": 40.2, "static_permittivity_tensor": [[7.23, 0, 0], [0, 7.23, 0], [0, 0, 7.23]], "electronic_permittivity_tensor": [[6.73, 0, 0], [0, 6.73, 0], [0, 0, 6.73]], "born_charges_e": [{"site": "Ag", "mean": 0.37, "tensor": [[0.47, 0, 0], [0, 0.31, 0], [0, 0, 0.31]]}, {"site": "Ta", "mean": 1.23}, {"site": "Te", "mean": -0.58, "tensor": [[-0.58, -0.59, -0.59], [-0.59, -0.58, -0.59], [-0.59, -0.59, -0.58]]}], "infrared_active_frequencies_cm-1": [76, 109, 154, 199], "permittivity_that_each_adds": [0.33, 0.0, 0.0, 0.16], "other_optical_frequencies_cm-1": [34, 134, 150, 164], "highest_polar_longitudinal_frequency_cm-1": 201}, "structure": {"cell": {"a": 6.352}, "sites": [["Ag", "3c", 0, 0.5, 0.5], ["Ta", "1b", 0.5, 0.5, 0.5], ["Te", "4e", 0.2548, 0.2548, 0.2548]], "relaxed_in": "r²SCAN+rVV10", "starting_structure": "a calculated one, made by putting other elements into a structure from the Materials Project or the Crystallography Open Database and relaxing it with the learned potential PET-OMat"}, "ground_state": {"method": "r²SCAN+rVV10", "program": "dft", "energy_above_hull_meV_per_atom": 0, "magnetic_order": "none"}, "notes_on_the_results": {"notes": ["Of the 0.50 that the ions add to the mean permittivity, 0.33 comes from the vibration at 76 cm⁻¹ (kinetic energy 49% Te, 38% Ag and 13% Ta) and 0.16 from that at 199 cm⁻¹ (46% Ta and 46% Te). The polar vibrations' mean frequency, weighted by what each adds and taken over inverse squares, is 91 cm⁻¹.", "The lowest optical vibration's kinetic energy is 57% Ag and 43% Te, and the highest one's 46% Ta and 46% Te.", "The remaining notes are on the crystal's structure and ground state.", "The crystal's relaxation began in space group Cmm2 with 8 atoms in the primitive cell, and ended within 0.03 Å of the higher symmetry of space group P-43m."]}, "run_times": {"this_property": ["r²SCAN+rVV10 finite-difference Γ-point phonons with their ground state (8 atoms, 54 k-points): 6.3 min on 16 vCPUs (Intel Xeon).", "r²SCAN DFPT permittivity and Born charges with their ground state (8 atoms, 54 k-points, 288-point k-mesh for the field's response in a reduced basis): 3.7 min on 16 vCPUs (AMD EPYC).", "Together these used 2.7 vCPU-hours."]}}